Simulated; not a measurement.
{"formula": "CoIrGa2", "space_group": "Fm-3m", "property": "magnetic moments under pressure", "method": {"name": "r²SCAN, from cells of slightly less and more volume with the shape and atoms relaxed, at 0 K", "program": "dft", "known_error": "In our tests of r²SCAN on three strongly magnetic metals, the net moment's fall with pressure was within 12% of the measured one in two of them, but three times too small in YFe₂, and in 29 crystals whose d ln m/d ln V was 1 or more, another meta-GGA found no magnetic order in half, and typically differed by a factor of two in the rest."}, "notes": ["The values leave out spin–orbit coupling.", "The remaining notes are on the crystal's structure and ground state.", "r²SCAN puts the magnetic metals Cr, Fe and Co too low in energy beside many of their compounds, so one that has been made can seem unstable, most of all where that element is among its competing phases.", "r²SCAN can give a metal moments that are too large, or that the real one lacks, and can choose the wrong order."], "structure": {"cell": {"a": 5.93}, "sites": [["Co", "4a", 0, 0, 0], ["Ir", "4b", 0.5, 0.5, 0.5], ["Ga", "8c", 0.25, 0.25, 0.25]], "relaxed_in": "r²SCAN", "starting_structure": "a calculated one from the Materials Project"}, "values": {"log_moment_slope_with_log_volume": 1.81, "hydrostatic_bulk_modulus_GPa": 199}, "ground_state": {"method": "r²SCAN", "program": "dft", "energy_above_hull_meV_per_atom": 33, "magnetic_order": "antiferromagnetic"}, "notes_on_the_results": {"notes": ["With 2% less and more volume (steps of 0.02 in ln V), and the shape and atoms relaxed, in the same magnetic order, the pressure changes by +4.18 and −3.77 GPa, which is a bulk modulus of 199 GPa.", "The integral of the spin density's size, which is 0.40 μB per atom, changes by −3.69% when squeezed and by +3.57% when stretched, so d ln m/d ln V is 1.81."]}, "run_times": {"this_property": ["r²SCAN relaxation in a fixed cell, 5 runs (8 atoms, 864 k-points, spin-polarised, 1 step): 14 to 22 s each on 16 vCPUs (Intel Xeon), summing to 80 s."]}}